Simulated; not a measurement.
{"formula": "Ba5RhAu", "space_group": "C2/c", "property": "Mössbauer parameters", "of": {"nucleus": "197Au"}, "method": {"name": "r²SCAN", "program": "dft", "known_error": "Those of linear gold(I) were 11 to 38% too small, and those of square-planar gold(III) up to 1.9 mm/s off, most of all where the measured one is near zero."}, "notes": ["Spin–orbit coupling is left out, which can move the gradients at and beside Au. In our tests it moved some heavy elements' by next to nothing, and Bi's in Bi₂Se₃ by over half.", "The line was fitted to shifts from −1.47 to +2.45 mm/s, so one outside that range may be further off."], "structure": {"cell": {"a": 11.904, "b": 10.353, "c": 11.85, "beta": 110.16}, "sites": [["Ba", "4e", 0, 0.738, 0.25], ["Ba", "8f", 0.1097, 0.3085, 0.1464], ["Ba", "8f", 0.1928, 0.0282, 0.5106], ["Rh", "4c", 0.25, 0.25, 0], ["Au", "4e", 0, 0.0545, 0.25]], "relaxed_in": "r²SCAN", "starting_structure": "a calculated one from the Alexandria database"}, "values": {"sites": {"Au": {"isomer_shift_mm_per_s": null, "quadrupole_splitting_mm_per_s": -3.17, "Vzz_1e21_V_per_m2": -29.6, "asymmetry": 0.24, "Vzz_axis": "at 87° to its shortest bond (to Ba)"}}}, "ground_state": {"method": "r²SCAN", "program": "dft", "energy_above_hull_meV_per_atom": 70, "magnetic_order": "none"}, "notes_on_the_results": {"notes": ["The parameters are for atoms at rest. Velocities are for the γ ray of 77.3 keV. The splitting has the sign of eQVzz, for the ground level's tabulated quadrupole moment Q of +547 mb (Stone, IAEA, INDC(NDS)-0833, 2021).", "At Au the isomer shift comes out as +7.98 mm/s.", "By Löwdin's projections in the DFT code, Au's d orbitals hold 9.71 electrons, and dxy + dx²−y² − (dxz + dyz)/2 − dz² is −0.03, with z along the axis of Vzz. These counts move charge from anions to cations, so they compare only between sites with like neighbours, and to about 0.03 electron. A positive imbalance makes Vzz more positive, but uneven p orbitals, which aren't counted, often outweigh it.", "The isomer shift is against a source in Pt, from the density at the nucleus by a straight line that is fitted to the measured shifts of 12 sites. It misses those by nearly a fifth of their range, so the shift isn't given as a value."]}, "run_times": {"this_property": ["r²SCAN single point with electric field gradients (14 atoms, 300 k-points): 35 s on 16 vCPUs (Intel Xeon).", "r²SCAN single point with electric field gradients on a coarser k-mesh as a check (14 atoms, 147 k-points): 2.3 min on 4 vCPUs (Intel Xeon).", "r²SCAN single point (14 atoms, 147 k-points): 35 s on 16 vCPUs (Intel Xeon).", "Together these used 28 vCPU-minutes."]}}